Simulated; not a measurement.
{"series": "Ions by the loss of Cl from MCl(NH2), in the gas", "what_changes": "the central atom, M", "about": "These values are gathered from the members' own records, and the series may have further members that aren't given here. A pair of members is compared in the methods that have both. The methods disagree on it if two put it in opposite orders, each by more than any stated margin, and it's otherwise too close to tell if one is within that margin. Signs are counted likewise. A percentage is null where the mean size is within the margin. Agreement between methods doesn't show that they're right.", "quantities": [{"quantity": "the threshold at 0 K of dissociative attachment, with the electron on what is lost, in eV", "methods_and_checks": ["A threshold is the least energy that an electron has to bring for the parts at rest, with no barrier or resonance calculated, and a negative one means that the step gives out energy. Single points in PySCF, in a triple-zeta basis with diffuse functions (quadruple zeta for CCSD(T)), on ωB97X-D3(BJ) structures, with a shared spin–orbit shift and, unless the value is vertical, zero-point energy. A member may never have been made. Each ion has the lowest form that any start reached. Other isomers weren't searched for, and may lie lower. Thresholds of attachment aren't checked against measurements."], "members": [{"member": "e⁻ + MgCl(NH2) → Mg(NH2) + Cl⁻", "ωB97M-V": 1.35, "PBE0-D3(BJ)": 1.2, "r²SCAN-D4": 1.22, "B2GP-PLYP-D3(BJ)": 1.28, "CCSD(T)": 1.33}, {"member": "e⁻ + TiCl(NH2) → Ti(NH2) + Cl⁻", "ωB97M-V": 1.5, "PBE0-D3(BJ)": 1.47, "r²SCAN-D4": 1.52, "B2GP-PLYP-D3(BJ)": 1.59, "CCSD(T)": 1.65}, {"member": "e⁻ + ZrCl(NH2) → Zr(NH2) + Cl⁻", "note": "The methods disagree on the spin of Zr(NH2): the quartet is lower in PBE0-D3(BJ) and r²SCAN-D4, by up to 0.06 eV. The relaxed Zr(NH2) is taken as the doublet in every method. The singlet of ZrCl(NH2) lies too close to its triplet to be sure of its spin. Its own record has more doubts.", "ωB97M-V": 1.54, "PBE0-D3(BJ)": 1.83, "r²SCAN-D4": 1.84, "B2GP-PLYP-D3(BJ)": 1.72, "CCSD(T)": 1.51}, {"member": "e⁻ + HfCl(NH2) → Hf(NH2) + Cl⁻", "ωB97M-V": 1.63, "PBE0-D3(BJ)": 1.68, "r²SCAN-D4": 1.74, "B2GP-PLYP-D3(BJ)": 1.75, "CCSD(T)": 1.71}, {"member": "e⁻ + TaCl(NH2) → Ta(NH2) + Cl⁻", "note": "The methods disagree on the spin of TaCl(NH2): the quartet is lower in PBE0-D3(BJ) and r²SCAN-D4, by up to 0.13 eV. The relaxed TaCl(NH2) is taken as the doublet in every method. In ωB97M-V, TaCl(NH2) is a mixture of spins (⟨S²⟩ is 0.95, against 0.75 for a pure doublet), and no energy is corrected for that. Its own record has more doubts.", "ωB97M-V": 1.43, "PBE0-D3(BJ)": 1.48, "r²SCAN-D4": 1.54, "B2GP-PLYP-D3(BJ)": 1.52, "CCSD(T)": 1.43}, {"member": "e⁻ + MoCl(NH2) → Mo(NH2) + Cl⁻", "note": "Mo(NH2) keeps 1 imaginary mode, of up to 197i cm⁻¹, which pushing the atoms that way didn't remove.", "ωB97M-V": 0.87, "PBE0-D3(BJ)": 0.9, "r²SCAN-D4": 0.89, "B2GP-PLYP-D3(BJ)": 0.99, "CCSD(T)": 0.95}, {"member": "e⁻ + WCl(NH2) → W(NH2) + Cl⁻", "note": "The methods disagree on the spin of W(NH2): the sextet is lower in PBE0-D3(BJ) and r²SCAN-D4, by up to 0.19 eV. The relaxed W(NH2) is taken as the quartet in every method. The triplet of WCl(NH2) lies too close to its quintet to be sure of its spin.", "ωB97M-V": 0.92, "PBE0-D3(BJ)": 1.32, "r²SCAN-D4": 1.44, "B2GP-PLYP-D3(BJ)": 1.11, "CCSD(T)": 0.99}, {"member": "e⁻ + RuCl(NH2) → Ru(NH2) + Cl⁻", "ωB97M-V": 0.45, "PBE0-D3(BJ)": 0.61, "r²SCAN-D4": 0.69, "B2GP-PLYP-D3(BJ)": 0.57, "CCSD(T)": 0.66}, {"member": "e⁻ + CoCl(NH2) → Co(NH2) + Cl⁻", "note": "In r²SCAN-D4 and B2GP-PLYP-D3(BJ), CoCl(NH2) slid away from the electronic state that it started in. In ωB97M-V, Co(NH2) is a mixture of spins (⟨S²⟩ is 2.20, against 2.00 for a pure triplet), and no energy is corrected for that.", "ωB97M-V": 0.86, "PBE0-D3(BJ)": 1.03, "r²SCAN-D4": 1.01, "B2GP-PLYP-D3(BJ)": 1.18, "CCSD(T)": 1.08}, {"member": "e⁻ + RhCl(NH2) → Rh(NH2) + Cl⁻", "note": "The methods disagree on the spin of RhCl(NH2): the quartet is lower in PBE0-D3(BJ) and r²SCAN-D4, by up to 0.05 eV. The relaxed RhCl(NH2) is taken as the doublet in every method.", "ωB97M-V": -0.22, "PBE0-D3(BJ)": -0.08, "r²SCAN-D4": 0.02, "B2GP-PLYP-D3(BJ)": -0.08, "CCSD(T)": -0.04}, {"member": "e⁻ + IrCl(NH2) → Ir(NH2) + Cl⁻", "note": "The quartet of IrCl(NH2) lies too close to its doublet to be sure of its spin. In the reference determinant of CCSD(T), IrCl(NH2) is a mixture of spins (⟨S²⟩ is 0.91, against 0.75 for a pure doublet), which makes CCSD(T) and B2GP-PLYP-D3(BJ) less sure.", "ωB97M-V": 0.28, "PBE0-D3(BJ)": 0.4, "r²SCAN-D4": 0.52, "B2GP-PLYP-D3(BJ)": 0.27, "CCSD(T)": 0.38}, {"member": "e⁻ + NiCl(NH2) → Ni(NH2) + Cl⁻", "note": "In the reference determinant of CCSD(T), Ni(NH2) is a mixture of spins (⟨S²⟩ is 1.24, against 0.75 for a pure doublet), which makes CCSD(T) and B2GP-PLYP-D3(BJ) less sure. In B2GP-PLYP-D3(BJ), Ni(NH2) slid away from the electronic state that it started in.", "ωB97M-V": 0.61, "PBE0-D3(BJ)": 0.76, "r²SCAN-D4": 0.86, "B2GP-PLYP-D3(BJ)": 1.15, "CCSD(T)": 0.68}, {"member": "e⁻ + CuCl(NH2) → Cu(NH2) + Cl⁻", "note": "The double hybrid lies 0.81 eV outside the other functionals' range for this value. Either side may be wrong, as where one determinant describes a species badly.", "ωB97M-V": -0.09, "PBE0-D3(BJ)": 0.13, "r²SCAN-D4": 0.43, "B2GP-PLYP-D3(BJ)": -0.9, "CCSD(T)": -0.13}, {"member": "e⁻ + ZnCl(NH2) → Zn(NH2) + Cl⁻", "ωB97M-V": 1.04, "PBE0-D3(BJ)": 1.01, "r²SCAN-D4": 0.98, "B2GP-PLYP-D3(BJ)": 1.02, "CCSD(T)": 1.16}, {"member": "e⁻ + BCl(NH2) → B(NH2) + Cl⁻", "ωB97M-V": 0.04, "PBE0-D3(BJ)": 0.5, "r²SCAN-D4": 0.58, "B2GP-PLYP-D3(BJ)": 0.26, "CCSD(T)": 0.08}, {"member": "e⁻ + AlCl(NH2) → Al(NH2) + Cl⁻", "ωB97M-V": -0.42, "PBE0-D3(BJ)": -0.1, "r²SCAN-D4": 0.06, "B2GP-PLYP-D3(BJ)": -0.19, "CCSD(T)": -0.26}, {"member": "e⁻ + GaCl(NH2) → Ga(NH2) + Cl⁻", "ωB97M-V": -1.2, "PBE0-D3(BJ)": -1.0, "r²SCAN-D4": -0.93, "B2GP-PLYP-D3(BJ)": -1.08, "CCSD(T)": -1.15}, {"member": "e⁻ + InCl(NH2) → In(NH2) + Cl⁻", "ωB97M-V": -1.31, "PBE0-D3(BJ)": -1.18, "r²SCAN-D4": -1.1, "B2GP-PLYP-D3(BJ)": -1.33, "CCSD(T)": -1.34}, {"member": "e⁻ + SiCl(NH2) → Si(NH2) + Cl⁻", "ωB97M-V": 1.02, "PBE0-D3(BJ)": 0.93, "r²SCAN-D4": 0.9, "B2GP-PLYP-D3(BJ)": 0.94, "CCSD(T)": 0.95}, {"member": "e⁻ + GeCl(NH2) → Ge(NH2) + Cl⁻", "ωB97M-V": 0.61, "PBE0-D3(BJ)": 0.65, "r²SCAN-D4": 0.63, "B2GP-PLYP-D3(BJ)": 0.64, "CCSD(T)": 0.62}, {"member": "e⁻ + SnCl(NH2) → Sn(NH2) + Cl⁻", "ωB97M-V": 0.52, "PBE0-D3(BJ)": 0.57, "r²SCAN-D4": 0.56, "B2GP-PLYP-D3(BJ)": 0.57, "CCSD(T)": 0.55}, {"member": "e⁻ + SeCl(NH2) → Se(NH2) + Cl⁻", "ωB97M-V": -1.03, "PBE0-D3(BJ)": -0.92, "r²SCAN-D4": -0.97, "B2GP-PLYP-D3(BJ)": -1.03, "CCSD(T)": -0.98}, {"member": "e⁻ + TeCl(NH2) → Te(NH2) + Cl⁻", "ωB97M-V": -0.84, "PBE0-D3(BJ)": -0.73, "r²SCAN-D4": -0.79, "B2GP-PLYP-D3(BJ)": -0.81, "CCSD(T)": -0.78}], "agreement": {"margin": 0.05, "all methods": {"on_each_member's_sign": {"agree": 19, "disagree": 2, "too_close_to_tell": 2}, "on_each_pair's_order": {"agree": 221, "disagree": 17, "too_close_to_tell": 15}}, "PBE0-D3(BJ) against ωB97M-V": {"on_each_member's_sign": {"agree": 21, "disagree": 1, "too_close_to_tell": 1}, "on_each_pair's_order": {"agree": 236, "disagree": 6, "too_close_to_tell": 11}, "mean_difference": 0.126, "mean_absolute_difference_as_percent_of_the_mean_size": 17.7, "mean_absolute_difference_in_changes_between_members_as_percent_of_their_mean_size": 15.9}, "r²SCAN-D4 against ωB97M-V": {"on_each_member's_sign": {"agree": 19, "disagree": 2, "too_close_to_tell": 2}, "on_each_pair's_order": {"agree": 230, "disagree": 8, "too_close_to_tell": 15}, "mean_difference": 0.177, "mean_absolute_difference_as_percent_of_the_mean_size": 23.8, "mean_absolute_difference_in_changes_between_members_as_percent_of_their_mean_size": 21.8}, "B2GP-PLYP-D3(BJ) against ωB97M-V": {"on_each_member's_sign": {"agree": 22, "disagree": 0, "too_close_to_tell": 1}, "on_each_pair's_order": {"agree": 229, "disagree": 11, "too_close_to_tell": 13}, "mean_difference": 0.0687, "mean_absolute_difference_as_percent_of_the_mean_size": 18.2, "mean_absolute_difference_in_changes_between_members_as_percent_of_their_mean_size": 20.8}, "CCSD(T) against ωB97M-V": {"on_each_member's_sign": {"agree": 21, "disagree": 0, "too_close_to_tell": 2}, "on_each_pair's_order": {"agree": 240, "disagree": 4, "too_close_to_tell": 9}, "mean_difference": 0.0648, "mean_absolute_difference_as_percent_of_the_mean_size": 9.5, "mean_absolute_difference_in_changes_between_members_as_percent_of_their_mean_size": 8.9}}}, {"quantity": "the threshold at 0 K of dissociative ionisation, in eV", "methods_and_checks": ["A threshold is the least energy that an electron has to bring for the parts at rest, with no barrier or resonance calculated, and a negative one means that the step gives out energy. Single points in PySCF, in a triple-zeta basis with diffuse functions (quadruple zeta for CCSD(T)), on ωB97X-D3(BJ) structures, with a shared spin–orbit shift and, unless the value is vertical, zero-point energy. A member may never have been made. Each ion has the lowest form that any start reached. Other isomers weren't searched for, and may lie lower. The check that follows covers only the members that are marked as within it. On 16 measured thresholds of dissociative ionisation (of halomethanes, three hydrides and three carbonyls), ωB97M-V is off by a mean of 0.25 eV (2.1%), which passes the limit of 3% that was set beforehand, as do its trends."], "members": [{"member": "e⁻ + MgCl(NH2) → Mg(NH2)⁺ + Cl + 2 e⁻", "ωB97M-V": 11.92, "PBE0-D3(BJ)": 11.92, "r²SCAN-D4": 11.97, "B2GP-PLYP-D3(BJ)": 11.91, "CCSD(T)": 11.94}, {"member": "e⁻ + TiCl(NH2) → Ti(NH2)⁺ + Cl + 2 e⁻", "ωB97M-V": 11.25, "PBE0-D3(BJ)": 11.29, "r²SCAN-D4": 11.49, "B2GP-PLYP-D3(BJ)": 11.32, "CCSD(T)": 11.46}, {"member": "e⁻ + ZrCl(NH2) → Zr(NH2)⁺ + Cl + 2 e⁻", "note": "The singlet of ZrCl(NH2) lies too close to its triplet to be sure of its spin.", "ωB97M-V": 11.2, "PBE0-D3(BJ)": 11.23, "r²SCAN-D4": 11.29, "B2GP-PLYP-D3(BJ)": 11.24, "CCSD(T)": 11.26}, {"member": "e⁻ + HfCl(NH2) → Hf(NH2)⁺ + Cl + 2 e⁻", "note": "In ωB97M-V, Hf(NH2)⁺ is a mixture of spins (⟨S²⟩ is 0.18, against 0.00 for a pure singlet), and no energy is corrected for that.", "ωB97M-V": 11.46, "PBE0-D3(BJ)": 11.45, "r²SCAN-D4": 11.52, "B2GP-PLYP-D3(BJ)": 11.52, "CCSD(T)": 11.55}, {"member": "e⁻ + TaCl(NH2) → Ta(NH2)⁺ + Cl + 2 e⁻", "note": "The methods disagree on the spin of TaCl(NH2): the quartet is lower in PBE0-D3(BJ) and r²SCAN-D4, by up to 0.13 eV. The relaxed TaCl(NH2) is taken as the doublet in every method. In ωB97M-V, TaCl(NH2) is a mixture of spins (⟨S²⟩ is 0.95, against 0.75 for a pure doublet), and no energy is corrected for that. Its own record has more doubts.", "ωB97M-V": 12.02, "PBE0-D3(BJ)": 11.76, "r²SCAN-D4": 11.89, "B2GP-PLYP-D3(BJ)": 11.91, "CCSD(T)": 11.95}, {"member": "e⁻ + MoCl(NH2) → Mo(NH2)⁺ + Cl + 2 e⁻", "ωB97M-V": 11.2, "PBE0-D3(BJ)": 11.19, "r²SCAN-D4": 11.24, "B2GP-PLYP-D3(BJ)": 11.22, "CCSD(T)": 11.18}, {"member": "e⁻ + WCl(NH2) → W(NH2)⁺ + Cl + 2 e⁻", "note": "The triplet of WCl(NH2) lies too close to its quintet to be sure of its spin.", "ωB97M-V": 11.49, "PBE0-D3(BJ)": 11.44, "r²SCAN-D4": 11.49, "B2GP-PLYP-D3(BJ)": 11.45, "CCSD(T)": 11.41}, {"member": "e⁻ + RuCl(NH2) → Ru(NH2)⁺ + Cl + 2 e⁻", "ωB97M-V": 11.34, "PBE0-D3(BJ)": 11.38, "r²SCAN-D4": 11.52, "B2GP-PLYP-D3(BJ)": 11.33, "CCSD(T)": 11.45}, {"member": "e⁻ + CoCl(NH2) → Co(NH2)⁺ + Cl + 2 e⁻", "note": "In r²SCAN-D4 and B2GP-PLYP-D3(BJ), CoCl(NH2) slid away from the electronic state that it started in.", "ωB97M-V": 11.77, "PBE0-D3(BJ)": 11.73, "r²SCAN-D4": 11.85, "B2GP-PLYP-D3(BJ)": 11.8, "CCSD(T)": 11.85}, {"member": "e⁻ + RhCl(NH2) → Rh(NH2)⁺ + Cl + 2 e⁻", "note": "The methods disagree on the spin of RhCl(NH2): the quartet is lower in PBE0-D3(BJ) and r²SCAN-D4, by up to 0.05 eV. The relaxed RhCl(NH2) is taken as the doublet in every method.", "ωB97M-V": 10.88, "PBE0-D3(BJ)": 10.85, "r²SCAN-D4": 11.01, "B2GP-PLYP-D3(BJ)": 10.93, "CCSD(T)": 11.0}, {"member": "e⁻ + IrCl(NH2) → Ir(NH2)⁺ + Cl + 2 e⁻", "note": "The quartet of IrCl(NH2) lies too close to its doublet to be sure of its spin. In the reference determinant of CCSD(T), IrCl(NH2) is a mixture of spins (⟨S²⟩ is 0.91, against 0.75 for a pure doublet), which makes CCSD(T) and B2GP-PLYP-D3(BJ) less sure.", "ωB97M-V": 11.91, "PBE0-D3(BJ)": 11.89, "r²SCAN-D4": 12.16, "B2GP-PLYP-D3(BJ)": 11.86, "CCSD(T)": 12.04}, {"member": "e⁻ + NiCl(NH2) → Ni(NH2)⁺ + Cl + 2 e⁻", "ωB97M-V": 11.78, "PBE0-D3(BJ)": 11.78, "r²SCAN-D4": 12.02, "B2GP-PLYP-D3(BJ)": 11.3, "CCSD(T)": 11.83}, {"member": "e⁻ + CuCl(NH2) → Cu(NH2)⁺ + Cl + 2 e⁻", "note": "The double hybrid lies 0.81 eV outside the other functionals' range for this value. Either side may be wrong, as where one determinant describes a species badly.", "ωB97M-V": 11.37, "PBE0-D3(BJ)": 11.5, "r²SCAN-D4": 11.92, "B2GP-PLYP-D3(BJ)": 10.56, "CCSD(T)": 11.34}, {"member": "e⁻ + ZnCl(NH2) → Zn(NH2)⁺ + Cl + 2 e⁻", "ωB97M-V": 12.59, "PBE0-D3(BJ)": 12.54, "r²SCAN-D4": 12.7, "B2GP-PLYP-D3(BJ)": 12.48, "CCSD(T)": 12.61}, {"member": "e⁻ + BCl(NH2) → B(NH2)⁺ + Cl + 2 e⁻", "ωB97M-V": 12.66, "PBE0-D3(BJ)": 12.8, "r²SCAN-D4": 12.78, "B2GP-PLYP-D3(BJ)": 12.61, "CCSD(T)": 12.67}, {"member": "e⁻ + AlCl(NH2) → Al(NH2)⁺ + Cl + 2 e⁻", "ωB97M-V": 11.65, "PBE0-D3(BJ)": 11.76, "r²SCAN-D4": 11.83, "B2GP-PLYP-D3(BJ)": 11.66, "CCSD(T)": 11.74}, {"member": "e⁻ + GaCl(NH2) → Ga(NH2)⁺ + Cl + 2 e⁻", "ωB97M-V": 10.88, "PBE0-D3(BJ)": 10.96, "r²SCAN-D4": 11.17, "B2GP-PLYP-D3(BJ)": 10.94, "CCSD(T)": 10.97}, {"member": "e⁻ + InCl(NH2) → In(NH2)⁺ + Cl + 2 e⁻", "ωB97M-V": 10.18, "PBE0-D3(BJ)": 10.16, "r²SCAN-D4": 10.33, "B2GP-PLYP-D3(BJ)": 10.04, "CCSD(T)": 10.11}, {"member": "e⁻ + SiCl(NH2) → Si(NH2)⁺ + Cl + 2 e⁻", "ωB97M-V": 11.24, "PBE0-D3(BJ)": 11.42, "r²SCAN-D4": 11.5, "B2GP-PLYP-D3(BJ)": 11.24, "CCSD(T)": 11.3}, {"member": "e⁻ + GeCl(NH2) → Ge(NH2)⁺ + Cl + 2 e⁻", "ωB97M-V": 10.95, "PBE0-D3(BJ)": 11.06, "r²SCAN-D4": 11.18, "B2GP-PLYP-D3(BJ)": 10.96, "CCSD(T)": 10.99}, {"member": "e⁻ + SnCl(NH2) → Sn(NH2)⁺ + Cl + 2 e⁻", "ωB97M-V": 10.69, "PBE0-D3(BJ)": 10.72, "r²SCAN-D4": 10.84, "B2GP-PLYP-D3(BJ)": 10.64, "CCSD(T)": 10.68}, {"member": "e⁻ + SeCl(NH2) → Se(NH2)⁺ + Cl + 2 e⁻", "note": "In ωB97M-V, Se(NH2)⁺ is a mixture of spins (⟨S²⟩ is 0.27, against 0.00 for a pure singlet), and no energy is corrected for that.", "ωB97M-V": 11.09, "PBE0-D3(BJ)": 11.19, "r²SCAN-D4": 11.21, "B2GP-PLYP-D3(BJ)": 11.04, "CCSD(T)": 11.02}, {"member": "e⁻ + TeCl(NH2) → Te(NH2)⁺ + Cl + 2 e⁻", "note": "The methods disagree on the spin of Te(NH2)⁺: the singlet is lower in ωB97M-V, by up to 0.02 eV. The relaxed Te(NH2)⁺ is taken as the triplet in every method.", "ωB97M-V": 10.91, "PBE0-D3(BJ)": 10.9, "r²SCAN-D4": 10.85, "B2GP-PLYP-D3(BJ)": 10.78, "CCSD(T)": 10.89}], "agreement": {"margin": 0.05, "all methods": {"on_each_member's_sign": {"agree": 23, "disagree": 0}, "on_each_pair's_order": {"agree": 195, "disagree": 23, "too_close_to_tell": 35}}, "PBE0-D3(BJ) against ωB97M-V": {"on_each_member's_sign": {"agree": 23, "disagree": 0}, "on_each_pair's_order": {"agree": 225, "disagree": 3, "too_close_to_tell": 25}, "mean_difference": 0.0213, "mean_absolute_difference_as_percent_of_the_mean_size": 0.6, "mean_absolute_difference_in_changes_between_members_as_percent_of_their_mean_size": 14.6}, "r²SCAN-D4 against ωB97M-V": {"on_each_member's_sign": {"agree": 23, "disagree": 0}, "on_each_pair's_order": {"agree": 214, "disagree": 7, "too_close_to_tell": 32}, "mean_difference": 0.145, "mean_absolute_difference_as_percent_of_the_mean_size": 1.4, "mean_absolute_difference_in_changes_between_members_as_percent_of_their_mean_size": 22.5}, "B2GP-PLYP-D3(BJ) against ωB97M-V": {"on_each_member's_sign": {"agree": 23, "disagree": 0}, "on_each_pair's_order": {"agree": 219, "disagree": 13, "too_close_to_tell": 21}, "mean_difference": -0.0735, "mean_absolute_difference_as_percent_of_the_mean_size": 0.9, "mean_absolute_difference_in_changes_between_members_as_percent_of_their_mean_size": 25.3}, "CCSD(T) against ωB97M-V": {"on_each_member's_sign": {"agree": 23, "disagree": 0}, "on_each_pair's_order": {"agree": 227, "disagree": 2, "too_close_to_tell": 24}, "mean_difference": 0.0352, "mean_absolute_difference_as_percent_of_the_mean_size": 0.6, "mean_absolute_difference_in_changes_between_members_as_percent_of_their_mean_size": 13.2}}}, {"quantity": "the threshold at 0 K of dissociative attachment, with the electron on what remains, in eV", "methods_and_checks": ["A threshold is the least energy that an electron has to bring for the parts at rest, with no barrier or resonance calculated, and a negative one means that the step gives out energy. Single points in PySCF, in a triple-zeta basis with diffuse functions (quadruple zeta for CCSD(T)), on ωB97X-D3(BJ) structures, with a shared spin–orbit shift and, unless the value is vertical, zero-point energy. A member may never have been made. Each ion has the lowest form that any start reached. Other isomers weren't searched for, and may lie lower. Thresholds of attachment aren't checked against measurements."], "members": [{"member": "e⁻ + MgCl(NH2) → Mg(NH2)⁻ + Cl", "ωB97M-V": 3.86, "PBE0-D3(BJ)": 3.72, "r²SCAN-D4": 3.87, "B2GP-PLYP-D3(BJ)": 3.83, "CCSD(T)": 3.77}, {"member": "e⁻ + TiCl(NH2) → Ti(NH2)⁻ + Cl", "ωB97M-V": 4.36, "PBE0-D3(BJ)": 4.44, "r²SCAN-D4": 4.61, "B2GP-PLYP-D3(BJ)": 4.42, "CCSD(T)": 4.31}, {"member": "e⁻ + ZrCl(NH2) → Zr(NH2)⁻ + Cl", "note": "The singlet of ZrCl(NH2) lies too close to its triplet to be sure of its spin. In the reference determinant of B2GP-PLYP-D3(BJ), Zr(NH2)⁻ is a mixture of spins (⟨S²⟩ is 2.16, against 2.00 for a pure triplet), which makes B2GP-PLYP-D3(BJ) less sure.", "ωB97M-V": 4.7, "PBE0-D3(BJ)": 4.77, "r²SCAN-D4": 4.83, "B2GP-PLYP-D3(BJ)": 4.84, "CCSD(T)": 4.58}, {"member": "e⁻ + TaCl(NH2) → Ta(NH2)⁻ + Cl", "note": "The methods disagree on the spin of TaCl(NH2): the quartet is lower in PBE0-D3(BJ) and r²SCAN-D4, by up to 0.13 eV. The relaxed TaCl(NH2) is taken as the doublet in every method. In ωB97M-V, TaCl(NH2) is a mixture of spins (⟨S²⟩ is 0.95, against 0.75 for a pure doublet), and no energy is corrected for that.", "ωB97M-V": 4.86, "PBE0-D3(BJ)": 4.72, "r²SCAN-D4": 4.89, "B2GP-PLYP-D3(BJ)": 4.89, "CCSD(T)": 4.65}, {"member": "e⁻ + MoCl(NH2) → Mo(NH2)⁻ + Cl", "ωB97M-V": 3.84, "PBE0-D3(BJ)": 4.02, "r²SCAN-D4": 4.06, "B2GP-PLYP-D3(BJ)": 3.98, "CCSD(T)": 3.78}, {"member": "e⁻ + WCl(NH2) → W(NH2)⁻ + Cl", "note": "The triplet of WCl(NH2) lies too close to its quintet to be sure of its spin.", "ωB97M-V": 3.99, "PBE0-D3(BJ)": 4.23, "r²SCAN-D4": 4.32, "B2GP-PLYP-D3(BJ)": 4.16, "CCSD(T)": 3.92}, {"member": "e⁻ + RuCl(NH2) → Ru(NH2)⁻ + Cl", "note": "The methods disagree on the spin of Ru(NH2)⁻: the quintet is lower in B2GP-PLYP-D3(BJ), by up to 0.04 eV. The relaxed Ru(NH2)⁻ is taken as the triplet in every method. In ωB97M-V, Ru(NH2)⁻ is a mixture of spins (⟨S²⟩ is 2.43, against 2.00 for a pure triplet), and no energy is corrected for that.", "ωB97M-V": 3.3, "PBE0-D3(BJ)": 3.42, "r²SCAN-D4": 3.43, "B2GP-PLYP-D3(BJ)": 3.39, "CCSD(T)": 3.27}, {"member": "e⁻ + CoCl(NH2) → Co(NH2)⁻ + Cl", "note": "In r²SCAN-D4 and B2GP-PLYP-D3(BJ), CoCl(NH2) slid away from the electronic state that it started in.", "ωB97M-V": 3.6, "PBE0-D3(BJ)": 3.61, "r²SCAN-D4": 3.61, "B2GP-PLYP-D3(BJ)": 3.65, "CCSD(T)": 3.54}, {"member": "e⁻ + RhCl(NH2) → Rh(NH2)⁻ + Cl", "note": "The methods disagree on the spin of RhCl(NH2): the quartet is lower in PBE0-D3(BJ) and r²SCAN-D4, by up to 0.05 eV. The relaxed RhCl(NH2) is taken as the doublet in every method. In ωB97M-V, Rh(NH2)⁻ is a mixture of spins (⟨S²⟩ is 0.96, against 0.75 for a pure doublet), and no energy is corrected for that.", "ωB97M-V": 2.69, "PBE0-D3(BJ)": 2.7, "r²SCAN-D4": 2.73, "B2GP-PLYP-D3(BJ)": 2.74, "CCSD(T)": 2.57}, {"member": "e⁻ + IrCl(NH2) → Ir(NH2)⁻ + Cl", "note": "The quartet of IrCl(NH2) lies too close to its doublet to be sure of its spin. In the reference determinant of CCSD(T), IrCl(NH2) is a mixture of spins (⟨S²⟩ is 0.91, against 0.75 for a pure doublet), which makes CCSD(T) and B2GP-PLYP-D3(BJ) less sure. Its own record has more doubts.", "ωB97M-V": 2.98, "PBE0-D3(BJ)": 3.0, "r²SCAN-D4": 3.14, "B2GP-PLYP-D3(BJ)": 2.87, "CCSD(T)": 2.8}, {"member": "e⁻ + NiCl(NH2) → Ni(NH2)⁻ + Cl", "note": "The methods disagree on the spin of Ni(NH2)⁻: the singlet is lower in B2GP-PLYP-D3(BJ), by up to 0.45 eV. The relaxed Ni(NH2)⁻ is taken as the triplet in every method. In CCSD(T), Ni(NH2)⁻ slid away from the electronic state that it started in.", "ωB97M-V": 3.51, "PBE0-D3(BJ)": 3.49, "r²SCAN-D4": 3.6, "B2GP-PLYP-D3(BJ)": 3.61, "CCSD(T)": 3.51}, {"member": "e⁻ + CuCl(NH2) → Cu(NH2)⁻ + Cl", "note": "The double hybrid lies 0.93 eV outside the other functionals' range for this value. Either side may be wrong, as where one determinant describes a species badly.", "ωB97M-V": 2.87, "PBE0-D3(BJ)": 2.92, "r²SCAN-D4": 3.15, "B2GP-PLYP-D3(BJ)": 1.94, "CCSD(T)": 2.7}, {"member": "e⁻ + ZnCl(NH2) → Zn(NH2)⁻ + Cl", "ωB97M-V": 3.41, "PBE0-D3(BJ)": 3.4, "r²SCAN-D4": 3.43, "B2GP-PLYP-D3(BJ)": 3.36, "CCSD(T)": 3.44}, {"member": "e⁻ + SiCl(NH2) → Si(NH2)⁻ + Cl", "note": "The singlet of Si(NH2)⁻ lies too close to its triplet to be sure of its spin.", "ωB97M-V": 4.68, "PBE0-D3(BJ)": 4.35, "r²SCAN-D4": 4.3, "B2GP-PLYP-D3(BJ)": 4.5, "CCSD(T)": 4.44}, {"member": "e⁻ + GeCl(NH2) → Ge(NH2)⁻ + Cl", "ωB97M-V": 4.04, "PBE0-D3(BJ)": 3.89, "r²SCAN-D4": 3.86, "B2GP-PLYP-D3(BJ)": 3.99, "CCSD(T)": 3.91}, {"member": "e⁻ + SnCl(NH2) → Sn(NH2)⁻ + Cl", "ωB97M-V": 3.59, "PBE0-D3(BJ)": 3.46, "r²SCAN-D4": 3.45, "B2GP-PLYP-D3(BJ)": 3.57, "CCSD(T)": 3.48}, {"member": "e⁻ + SeCl(NH2) → Se(NH2)⁻ + Cl", "ωB97M-V": 1.24, "PBE0-D3(BJ)": 1.34, "r²SCAN-D4": 1.33, "B2GP-PLYP-D3(BJ)": 1.18, "CCSD(T)": 1.13}, {"member": "e⁻ + TeCl(NH2) → Te(NH2)⁻ + Cl", "ωB97M-V": 1.21, "PBE0-D3(BJ)": 1.28, "r²SCAN-D4": 1.28, "B2GP-PLYP-D3(BJ)": 1.19, "CCSD(T)": 1.14}], "agreement": {"margin": 0.05, "all methods": {"on_each_member's_sign": {"agree": 18, "disagree": 0}, "on_each_pair's_order": {"agree": 136, "disagree": 4, "too_close_to_tell": 13}}, "PBE0-D3(BJ) against ωB97M-V": {"on_each_member's_sign": {"agree": 18, "disagree": 0}, "on_each_pair's_order": {"agree": 142, "disagree": 2, "too_close_to_tell": 9}, "mean_difference": 0.00167, "mean_absolute_difference_as_percent_of_the_mean_size": 3.0, "mean_absolute_difference_in_changes_between_members_as_percent_of_their_mean_size": 13.6}, "r²SCAN-D4 against ωB97M-V": {"on_each_member's_sign": {"agree": 18, "disagree": 0}, "on_each_pair's_order": {"agree": 138, "disagree": 3, "too_close_to_tell": 12}, "mean_difference": 0.0644, "mean_absolute_difference_as_percent_of_the_mean_size": 4.1, "mean_absolute_difference_in_changes_between_members_as_percent_of_their_mean_size": 16.8}, "B2GP-PLYP-D3(BJ) against ωB97M-V": {"on_each_member's_sign": {"agree": 18, "disagree": 0}, "on_each_pair's_order": {"agree": 142, "disagree": 1, "too_close_to_tell": 10}, "mean_difference": -0.0344, "mean_absolute_difference_as_percent_of_the_mean_size": 3.6, "mean_absolute_difference_in_changes_between_members_as_percent_of_their_mean_size": 17.9}, "CCSD(T) against ωB97M-V": {"on_each_member's_sign": {"agree": 18, "disagree": 0}, "on_each_pair's_order": {"agree": 145, "disagree": 0, "too_close_to_tell": 8}, "mean_difference": -0.0994, "mean_absolute_difference_as_percent_of_the_mean_size": 2.9, "mean_absolute_difference_in_changes_between_members_as_percent_of_their_mean_size": 7.2}}}]}